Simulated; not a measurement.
{"formula": "ScMgAl", "space_group": "P6_3/mmc", "property": "orbital make-up of the electronic states", "method": {"name": "r²SCAN, with Löwdin's projections of the states", "program": "our DFT code", "known_error": "In our tests on 61 crystals, our DFT code and VASP agreed within 0.05 eV on a centre and 1 point on a share nine times in ten, but another choice of orbitals often changes a share by 10 to 60% of itself, and typically moves a centre by 0.1 eV, or by 0.3 for an early metal's d and 0.7 for a metal's p."}, "notes": ["Our DFT code projects the states on free atoms' orbitals, made orthogonal by Löwdin's method, and our own script averages over energy, so counts and shares are approximate.", "A shell's centre is the mean energy of the middle 80% of its filled states, over all its element's atoms, and its marks are the means around their 10% and 90% points. Its count includes its share of the bonds, so a formally empty shell has one too.", "Energies are from the Fermi level, and states are counted down to −17 eV. A shell may have gaps between its marks, so its centre is a mean and needn't be a level. Weight in a distant band can pull a mark far out, and the centre too.", "Densities of states are of both spins, and are converged to about 5%, except beside narrow peaks and in dips. Those at the Fermi level are averaged over about 0.1 eV, so beside a steep edge they take in its tail.", "The rest of the states lies in shells that aren't named, such as most elements' outer s, or in no orbital, as between the atoms. Most metals' empty p shells aren't projected on, so their neighbours' counts and shares take in part of that weight.", "The d shell of Sc is wide enough to take in part of the neighbours' states, so its weight in the filled states and at the Fermi level can be too high."], "structure": {"cell": {"a": 4.853, "c": 5.902}, "sites": [["Sc", "2c", "1/3", "2/3", 0.25], ["Mg", "2a", 0, 0, 0], ["Al", "2d", "1/3", "2/3", 0.75]], "relaxed_in": "r²SCAN", "starting_structure": "a calculated one from the Alexandria database"}, "values": {"filled_shells": {"Sc 3d": {"electrons_per_atom": 2.1, "centre_eV": -1.47, "lower_mark_eV": -4.0, "upper_mark_eV": -0.3}, "Al 3p": {"electrons_per_atom": 3.0, "centre_eV": -2.09, "lower_mark_eV": -4.6, "upper_mark_eV": -0.6}}, "states_at_the_fermi_level_per_eV_per_atom": 0.28, "mean_states_per_eV_per_atom_in_ranges_from_the_fermi_level": {"−1.5 to 0 eV": 0.58, "−0.3 to 0 eV": 0.41, "0 to 0.3 eV": 0.23, "0 to 1.5 eV": 0.65}, "shares_at_the_fermi_level_percent": {"Sc 3d": 63, "Al 3p": 27, "the rest": 11}, "states_at_the_fermi_level_per_eV_per_atom_of_its_element": {"Sc 3d": 0.52, "Al 3p": 0.22}}, "ground_state": {"method": "r²SCAN", "program": "our DFT code", "energy_above_hull_meV_per_atom": 34, "magnetic_order": "none"}, "notes_on_the_results": {"notes": ["Within 1.5 eV of the Fermi level the density of states, per eV and atom and averaged over about 0.1 eV, is highest (1.05) at +1.15 eV. Within 1.5 eV of the Fermi level it is lowest (0.22) at +0.15 eV."]}, "run_times": {"this_property": ["Our DFT code, r²SCAN single point with density of states (6 atoms, 486 k-points, 2,816-point k-mesh for the density of states): 30 s on 4 vCPUs (Intel Xeon)."]}}